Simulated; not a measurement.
{"formula": "Sc4AuSiN", "space_group": "Cmcm", "property": "plasma frequency and Fermi velocity", "method": {"name": "r²SCAN", "program": "The DFT code and BoltzTraP2 26.3.1", "known_error": "In our tests on 28 metals, its plasma frequencies missed the measured ones by 13% in the median and were mostly too high, most of all in the magnets Fe and FeSn, at 1.7 and 2.6 times the measured."}, "notes": ["BoltzTraP2 interpolated the bands from 932 irreducible k-points. The sums over the Fermi surface are at 300 K, without spin–orbit coupling. The plasma frequency is Drude's, unscreened. All electrons are taken to have one mean free path λ, which isn't calculated. Correlations that make electrons heavier are left out."], "structure": {"cell": {"a": 6.125, "b": 13.769, "c": 6.085}, "sites": [["Sc", "4c", 0, 0.0793, 0.25], ["Sc", "4c", 0, 0.4167, 0.25], ["Sc", "8d", 0.25, 0.25, 0], ["Au", "4c", 0, 0.8864, 0.25], ["Si", "4c", 0, 0.6172, 0.25], ["N", "4c", 0, 0.2513, 0.25]], "relaxed_in": "r²SCAN", "starting_structure": "a calculated one from the Alexandria database"}, "values": {"plasma_frequency_eV": 1.29, "rms_fermi_velocity_1e5_m_per_s": 1.64, "resistivity_times_mean_free_path_1e-16_ohm_m2": 55.7, "lowest_plasma_frequency_eV": 1.28, "highest_plasma_frequency_eV": 1.29, "resistivity_times_mean_free_path_along_best_axis_1e-16_ohm_m2": 53.0, "resistivity_times_mean_free_path_along_worst_axis_1e-16_ohm_m2": 59.0}, "ground_state": {"method": "r²SCAN", "program": "dft", "energy_above_hull_meV_per_atom": 97, "magnetic_order": "none"}, "notes_on_the_results": {"notes": ["The plasma frequency is 1.29 eV along b, 1.29 along a and 1.28 along c, with a root mean square of 1.29. On their own k-mesh, these sums have 0.43 states per eV and atom at the Fermi level.", "The resistivity times λ is 53.0 × 10⁻¹⁶ Ω m² along b, 55.5 along a and 59.0 along c, with a harmonic mean of 55.7."]}, "run_times": {"this_property": ["r²SCAN single point with band energies, 7 runs (14 atoms, 200 k-points): from 14 s (bands at 150 k-points) to 42 s (bands at 320 k-points) on 16 vCPUs, summing to 2.7 min.", "BoltzTraP2, band interpolation and Boltzmann transport, 4 runs (14 atoms, 7 bands): from 3 s (62 irreducible k-points) to 7 s (932 irreducible k-points) on 4 vCPUs (Intel Xeon), summing to 17 s.", "Together these used 44 vCPU-minutes."]}}